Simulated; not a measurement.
{"material": "amorphous Hf₃₁La₂₄Sr₂₄Al₂₁ oxide", "nominal_atomic_percent": {"Al": 8.28, "Hf": 12.23, "La": 9.47, "O": 60.55, "Sr": 9.47}, "how_its_cells_were_made": "The learned potential PET-MAD-S 1.6 cooled 6 melts of about 101 atoms (starting temperature 4200 to 4500 K) at 93 to 99 K/ps, with its pressure corrected to DFT's, to 45% of their starting temperature, and then to 300 K in a few ps. VASP, in r²SCAN+rVV10 without spin, then relaxed each glass's atoms and volume at 0 K. Springs kept the hot anions from pairing. So fast a quench leaves more disorder than a real glass has, and the composition may really crystallise or unmix.", "cell": "Number 2 of 6. One cell's values scatter about the glass's.", "atoms_in_the_cell": {"Al": 9, "Hf": 12, "La": 9, "O": 61, "Sr": 10}, "structure": {"method": "A learned potential's quench, last relaxed in r²SCAN+rVV10 by our DFT code.", "cubic_cell_side_angstrom": 11.442, "positions_angstrom": {"Al": [[7.42, 7.44, 6.08], [7.82, 1.29, 3.48], [5.47, 1.91, 5.71], [11.38, 1.03, 11.19], [7.01, 9.95, 8.12], [8.7, 6.36, 1.13], [2.53, 4.6, 11.13], [5.33, 8.13, 0.56], [0.49, 6.44, 1.21]], "Hf": [[5.76, 4.78, 0.33], [10.65, 8.13, 10.12], [1.52, 4.37, 5.13], [6.54, 7.92, 3.31], [9.14, 11.36, 9.19], [4.2, 10.1, 2.24], [10.21, 2.82, 4.34], [3.75, 0.24, 8.01], [5.99, 2.71, 9.31], [2.8, 0.99, 11.14], [1.57, 5.99, 8.02], [9.59, 5.59, 7.0]], "La": [[0.69, 10.25, 7.7], [4.41, 2.41, 2.81], [1.6, 0.81, 4.9], [10.4, 4.79, 10.45], [3.26, 8.47, 9.57], [8.84, 9.87, 1.1], [7.26, 6.83, 9.34], [9.33, 10.22, 5.2], [0.7, 2.61, 8.17]], "O": [[2.83, 2.93, 0.25], [9.79, 0.28, 11.11], [0.19, 5.83, 6.46], [7.21, 9.04, 4.8], [3.35, 6.73, 7.97], [4.29, 0.64, 6.05], [6.22, 9.39, 1.53], [8.19, 10.95, 7.32], [6.12, 4.68, 9.51], [10.03, 4.0, 8.28], [2.81, 10.78, 3.4], [1.2, 0.61, 0.93], [5.52, 10.79, 8.24], [3.4, 10.81, 10.04], [0.99, 7.51, 2.46], [10.31, 5.73, 1.46], [11.0, 9.32, 0.2], [6.23, 6.68, 4.9], [6.21, 1.24, 4.18], [1.14, 1.0, 9.89], [4.0, 5.52, 11.15], [9.2, 7.41, 5.87], [8.85, 7.6, 11.3], [9.67, 6.6, 8.9], [11.28, 1.42, 3.42], [1.47, 4.69, 9.64], [10.85, 2.72, 11.37], [11.38, 4.42, 3.8], [9.09, 4.18, 5.58], [8.17, 6.83, 2.73], [7.65, 1.54, 9.54], [4.24, 0.4, 1.14], [1.68, 5.16, 1.14], [5.09, 3.43, 4.93], [0.19, 10.37, 5.52], [0.32, 6.69, 10.95], [0.18, 2.67, 5.85], [1.93, 0.83, 7.29], [4.63, 8.62, 3.57], [2.81, 5.75, 4.76], [6.12, 2.46, 7.27], [0.96, 7.91, 8.76], [3.65, 8.76, 0.89], [7.68, 9.95, 9.77], [10.44, 0.92, 8.11], [7.85, 5.09, 0.23], [6.68, 8.39, 7.4], [2.27, 4.24, 7.05], [9.83, 9.41, 3.08], [5.35, 4.29, 2.21], [5.98, 2.78, 11.41], [8.9, 1.13, 4.9], [4.2, 1.74, 9.44], [8.53, 2.88, 2.99], [10.26, 9.7, 8.91], [7.53, 5.93, 7.18], [5.77, 6.75, 1.49], [5.51, 8.18, 10.3], [3.05, 9.79, 7.57], [2.4, 2.91, 3.93], [7.86, 0.39, 1.99]], "Sr": [[0.88, 3.01, 1.92], [5.85, 11.16, 10.77], [8.39, 2.29, 0.57], [3.31, 6.51, 2.59], [7.12, 4.58, 4.0], [10.52, 6.86, 3.88], [4.63, 5.23, 6.48], [4.78, 9.53, 5.83], [0.66, 9.92, 2.31], [8.58, 2.22, 7.11]]}}, "density": {"method": "The volume that VASP's r²SCAN+rVV10 gave after the learned potential's quench.", "known_error": "It was 4% from the measured density (root mean square) in 45 oxide glasses and dense films.", "g_per_cm3": 6.08}, "thermal_conductivity": {"method": "Calculated by the harmonic theory of Allen and Feldman, in r²SCAN+rVV10 without spin, by our plane-wave PAW DFT code. That relaxed the cell's atoms again at its volume, to 0.003 eV/Å, and found its force constants by perturbation theory, at 500 eV and Γ. They were interpolated to 4×4×4 wavevectors, with the long-ranged forces of the Born charges. A mode's diffusivity sums its couplings to the others by the heat flux, and we gave that sum's delta function a Gaussian's standard deviation of 0.99 meV, which is four spacings of the lower half of the modes. The modes have Bose–Einstein statistics, and the structure is frozen at every temperature. Anharmonicity, the long free paths of sound waves, any electrons' heat and a film's interfaces are left out.", "known_error": "It usually reads low, and it failed its check on films. For about 55 bulk oxide glasses at room temperature, it gave a median 0.8 of the measured value, and 0.65 to 1.1 for eight in ten. About a quarter of those were measured as diffusivities, which we multiplied by our own heat capacities. For 19 oxide and nitride films the median was 0.8 too, but that range was 0.5 to 1.6, and it predicted the changes between one laboratory's films no better than assuming none. In–Zn and In–Ga–Zn oxides read 0.45 to 0.75, and no oxide of Hf or Zr could be checked. Other temperatures are nearly unchecked, and the cold values can be much lower still, as Si₃N₄'s was at 100 K.", "at_300_k_w_per_m_k": 0.667, "along_x_y_and_z_at_300_k_w_per_m_k": [0.697, 0.619, 0.686], "by_temperature_w_per_m_k": {"100 K": 0.357, "150 K": 0.478, "200 K": 0.564, "250 K": 0.625, "300 K": 0.667, "400 K": 0.719, "500 K": 0.748, "600 K": 0.765}}, "dielectric_response": {"method": "Perturbation theory in r²SCAN+rVV10 by our DFT code, on a shifted 2×2×2 mesh, with the ions' part from the harmonic modes at Γ. One soft mode can dominate that part in a cell.", "known_error": "These weren't themselves checked against measurements. In 356 oxide cells both constants were a median 2% above those of a method in VASP, whose static constant erred by about 25% against measured oxides. That one was 1.6 to 1.8 times too high for five of nine films with much La or Zr, and only 0.4 to 0.6 of the four highest measured constants, those of Nb₂O₅, SrTa₂O₆, LaLuO₃ and a bismuth borate.", "electronic_dielectric_constant": 3.6, "static_dielectric_constant": 15.5, "mean_born_charges_e": {"Al": 2.61, "Hf": 4.6, "La": 4.05, "O": -2.3, "Sr": 2.5}}, "run_times": ["r²SCAN+rVV10 relaxation, perturbation theory with a field and Allen–Feldman sums in our DFT code (101 atoms): 700 s on 16 vCPUs (AMD EPYC)."]}